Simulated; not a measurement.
{"formula": "Dy(IO3)3·2H2O", "space_group": "P-1", "property": "Bader charges", "method": {"name": "r²SCAN+rVV10, with Bader's analysis of the density", "program": "our DFT code", "known_error": "In our tests on ten compounds of lanthanides with 4f in the core, our DFT code's charge on the lanthanide was 0.03 to 0.08 e higher than VASP's, and no other element's differed by more."}, "notes": ["Sites are numbered by element in the order of the structure's list, and are given only where an element's atoms differ by 0.05 e or more.", "A Bader charge is not an oxidation state: in a salt it's usually smaller, and in an alloy it also counts how the atoms share the space.", "Our own script averages the atoms' charges, and gives any maximum of the density on a bond between two like atoms of a non-metal or metalloid to those atoms.", "The values leave out spin–orbit coupling.", "The remaining notes are on the crystal's structure and ground state.", "Dy is calculated as trivalent, with its 4f electrons held in the core, so their moment and levels are left out. Its PAW file is pslibrary's, regenerated with an added f projector that was set by agreement with VASP.", "The gap in r²SCAN+rVV10 is usually too narrow, but the 4f levels that are left out, above all Pr's and Tb's, can really lie inside a wide gap, and make the real one narrower still.", "The ground state's values with spin–orbit coupling are our DFT code's without it, plus the changes that VASP finds in r²SCAN, since our DFT code can't add it with our PAW files that hold 4f electrons in the core."], "structure": {"cell": {"a": 6.974, "b": 7.093, "c": 10.473, "alpha": 94.04, "beta": 104.65, "gamma": 109.48}, "sites": [["Dy", "2i", 0.1129, 0.4135, 0.2889], ["H", "2i", 0.1208, 0.2566, 0.9011], ["H", "2i", 0.1958, 0.0733, 0.893], ["H", "2i", 0.18, 0.0234, 0.3133], ["H", "2i", 0.2907, 0.0903, 0.2031], ["I", "2i", 0.2804, 0.7276, 0.0373], ["I", "2i", 0.2793, 0.3542, 0.6677], ["I", "2i", 0.3117, 0.8506, 0.5708], ["O", "2i", 0.0851, 0.63, 0.128], ["O", "2i", 0.0909, 0.8574, 0.6308], ["O", "2i", 0.1039, 0.8067, 0.9115], ["O", "2i", 0.1492, 0.7387, 0.3979], ["O", "2i", 0.227, 0.136, 0.267], ["O", "2i", 0.2242, 0.5597, 0.7488], ["O", "2i", 0.2419, 0.2204, 0.8945], ["O", "2i", 0.2886, 0.4667, 0.5166], ["O", "2i", 0.3935, 0.1134, 0.5425], ["O", "2i", 0.4394, 0.9716, 0.1402], ["O", "2i", 0.4368, 0.5487, 0.2435]], "relaxed_in": "r²SCAN+rVV10", "starting_structure": "a calculated one from the Materials Project"}, "values": {"mean_charges_e": {"Dy": 2.32, "H": 0.63, "I": 2.72, "O": -1.18}, "charges_of_unlike_sites_e": {"I1": 2.69, "I2": 2.76, "I3": 2.71, "O1": -1.18, "O2": -1.17, "O3": -1.16, "O4": -1.18, "O5": -1.25, "O6": -1.19, "O7": -1.24, "O8": -1.19, "O9": -1.14, "O10": -1.12, "O11": -1.19}, "mean_basin_volumes_Å3": {"Dy": 12.9, "H": 1.9, "I": 16.0, "O": 15.0}}, "ground_state": {"method": "r²SCAN+rVV10", "program": "our DFT code", "energy_above_hull_meV_per_atom": 0, "magnetic_order_without_4f_moments": "none"}, "run_times": {"this_property": ["Our DFT code, r²SCAN+rVV10 single point with Bader charges (38 atoms, 90 k-points): 52 s on 16 vCPUs (AMD EPYC)."]}}